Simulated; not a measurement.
{"formula": "ZnFeF5", "space_group": "P2_1/c", "property": "relaxed structure and formation energy", "method": {"name": "r²SCAN+U (U = 2.5 eV on Fe)", "program": "dft", "known_error": "On oxides and halides with a U in our tests, it missed measured formation enthalpies by 0.03 eV per atom and volumes by 1% on average. Its competing phases and elements may have used any of our builds. Put on one zero, their energies agreed within 0.13 meV per atom in nine of ten, but about one magnetic run in fifty ended in another state."}, "notes": ["A learned potential took the relaxation's first steps, and DFT finished it. No distortion of lower symmetry was looked for, except any that an order of spins or orbitals brings, so the crystal may be unstable against one.", "The hull is built from a list of measured and predicted phases of these elements, in the same method. Most of those were relaxed by a learned potential and then loosely by DFT, which in a few left the potential's cell as it was.", "The energies of the metals with a U, and of O₂, F₂ and Cl₂, each have a shift that is fitted to measured formation enthalpies.", "In our tests on fluorides of Cr and Co, the method favoured the metal's higher valence by about 0.2 eV per metal atom, which bears on the energy above the hull.", "A label such as F1 counts that element's sites, in the structure's order.", "The formation energy is relative to hcp Zn, Fe's fitted energy and F₂'s fitted energy.", "Its gap is called direct or indirect in the zone of the magnetic cell, which is twice as large as the crystal's primitive cell and folds its bands.", "In our tests on five chlorides and bromides, the gap in r²SCAN with a U was up to 1.5 eV too narrow. We have tested no fluoride, whose gap may be several eV too narrow.", "r²SCAN+U can choose the wrong magnetic order, or give one to a crystal that really has none."], "structure": {"cell": {"a": 5.102, "b": 9.712, "c": 7.465, "beta": 108.78}, "sites": [["Zn", "4e", -0.0092, -0.0063, 0.2763], ["Fe", "4e", 0.407, 0.2394, 0.1246], ["F", "4e", 0.1018, 0.1152, 0.1019], ["F", "4e", 0.1537, 0.108, 0.5177], ["F", "4e", 0.2763, 0.6439, 0.8333], ["F", "4e", 0.3603, 0.5874, 0.2794], ["F", "4e", 0.3619, 0.1931, 0.8618]], "relaxed_in": "r²SCAN+U (U = 2.5 eV on Fe)", "before_relaxation": {"source": "a calculated one from the Alexandria database", "space_group": "P2_1/c", "cell": {"a": 5.278, "b": 9.905, "c": 7.661, "beta": 107.7}, "sites": [["Zn", "4e", 0.0152, 0.0093, 0.2884], ["Fe", "4e", 0.4254, 0.2423, 0.1311], ["F", "4e", 0.1345, 0.1157, 0.1076], ["F", "4e", 0.1622, 0.1083, 0.5359], ["F", "4e", 0.2787, 0.6344, 0.8318], ["F", "4e", 0.3343, 0.5944, 0.2851], ["F", "4e", 0.3966, 0.2077, 0.8737]]}}, "values": {"formation_energy_eV_per_atom": -2.57, "energy_above_hull_meV_per_atom": 54, "band_gap_eV": 3.38, "gap_is_direct": false, "least_direct_gap_eV": 3.39, "density_g_per_cm3": 4.1, "volume_Å3_per_atom": 12.51, "magnetic_order": "antiferromagnetic", "kind_of_order_is_decided_in_this_method": true, "net_moment_μB_per_formula_unit": 0.0, "dimensions_of_bonding": 3, "is_polar": false, "nearest_neighbours_Å": {"Fe–F": 1.89, "Zn–F": 1.92}, "neighbours": {"Zn": "6 F (5 at 1.92 to 2.15 and 1 at 2.53 Å) [1 more F at 2.91 Å]", "Fe": "6 F at 1.89 to 1.97 Å [FeF₆ octahedron, angles 82 to 99°]", "F1, F3 and F4": "1 Fe at 1.89 to 1.93 Å and 1 Zn at 1.92 to 1.97 Å (Fe–F–Zn 135 to 171°)", "F2": "1 Fe at 1.96 Å and 2 Zn at 2.05 and 2.15 Å", "F5": "2 Fe at 1.95 and 1.97 Å (145° apart) and 1 Zn at 2.53 Å"}, "shortest_distances_of_other_pairs_Å": {"Zn–Zn": 3.31, "Zn–Fe": 3.43, "Fe–Fe": 3.74}, "lowest_mixture_of_other_formulas": [{"formula": "FeF3", "space_group": "R-3c", "share_of_atoms": 0.571, "formation_energy_eV_per_atom": -2.638, "structure_is_from": "the Materials Project"}, {"formula": "ZnF2", "space_group": "P4_2/mnm", "share_of_atoms": 0.429, "formation_energy_eV_per_atom": -2.605, "structure_is_from": "the Materials Project"}], "energy_above_that_mixture_meV_per_atom": 54}, "notes_on_the_results": {"notes": ["Through its 6 F, Zn shares edges with 1 Zn and 1 Fe, and corners with 5 Fe. Through its 6 F, Fe shares an edge with 1 Zn, and corners with 5 Zn and 2 Fe (Fe–F–Fe 145°).", "Another structure of this formula, one from the Materials Project in space group C2/c, lies 2 meV per atom above the crystal, which counts as a tie, and has nearly the same volume.", "Occupations of the d shells' natural orbitals, out of 1 for each spin, with U = 2.5 eV on Fe: Fe, majority 0.99 × 5 and minority 0.21, 0.18, 0.09, 0.08 × 2."]}, "run_times": {"relaxation_and_ground_state": ["The learned potential PET-OMat, first guess at the structure, which DFT may not use (28 atoms): 12 s on 4 vCPUs (AMD EPYC).", "r²SCAN+U single point, 21 runs (spin-polarised): from 5 s (28 atoms, 36 k-points, light settings) to 50 s (56 atoms, 60 k-points) on 16 vCPUs, summing to 5.8 min.", "r²SCAN+U single point (28 atoms, 36 k-points, light settings): 15 s on 4 vCPUs (AMD EPYC).", "r²SCAN+U relaxation, 2 runs (spin-polarised): 39 s (28 atoms, 36 k-points, 8 steps) and 45 s (56 atoms, 20 k-points, 6 steps) on 16 vCPUs (AMD EPYC).", "r²SCAN+U single point with band energies, 2 runs (56 atoms, 60 k-points, spin-polarised): 51 s (bands at 10 k-points) and 1.9 min (bands at 51 k-points) on 16 vCPUs (AMD EPYC).", "Together these used 2.7 vCPU-hours."]}}